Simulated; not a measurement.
{"formula": "BaSc2Te4", "space_group": "Pnma", "property": "point defect", "of": {"defect": "Zr on Sc's site", "site": ["Sc", "4c", 0.0804, 0.25, 0.9035]}, "method": {"name": "DD-RSH-CAM supercell at one k-point, with the atoms held where r²SCAN+rVV10 left them after a search in PBEsol, and corrected for its size", "program": "VASP 6.6.1, with our DFT code for the band gap and the permittivities, and pydefect 0.10.1 for the correction", "known_error": "Seventeen donors' levels were 0.19 eV from measured ones on average, but the six deeper than 0.1 eV were 0.4 off and the worst 1.7."}, "notes": ["Charges from +1 to −1 were calculated, in a supercell of 84 atoms whose images lie 12.9 Å apart. There, at one mean-value k-point, away from Γ, VASP relaxed twelve defect structures with PBEsol, and then, with r²SCAN+rVV10, the best at each charge that the defect held. A relaxation stops, often at its first step in the second functional, once it is predicted to gain under 4 meV more in the first or 8 meV in the second, and that gain is counted. One that runs out of steps may have up to 50 meV left. The size correction (after Kumagai and Oba) uses a static permittivity of 16 to 20 by axis. Of two sites it is on the one that is lowest at a charge of +1, by 0.05 eV in PBEsol. Its other charges were started only there, and on another site its levels may differ.", "Only the nearest neighbours are listed, so longer bonds may be left out.", "The remaining notes are on the crystal's structure and ground state.", "Without spin–orbit coupling, a narrow gap in r²SCAN+rVV10 of a compound of Sb, Te, Hg or Tl can be too wide as well as too narrow.", "With spin–orbit coupling a gap in r²SCAN+rVV10 is usually too narrow, so it needn't be nearer the real one than the gap without."], "caution": "Some of these results are doubtful; see the notes after them.", "structure": {"cell": {"a": 13.349, "b": 4.284, "c": 15.595}, "sites": [["Ba", "4c", 0.2374, 0.25, 0.1718], ["Sc", "4c", 0.0561, 0.25, 0.3904], ["Sc", "4c", 0.0804, 0.25, 0.9035], ["Te", "4c", 0.0882, 0.25, 0.5738], ["Te", "4c", 0.297, 0.25, 0.8502], ["Te", "4c", 0.3781, 0.25, 0.5264], ["Te", "4c", 0.4716, 0.25, 0.2845]], "relaxed_in": "r²SCAN+rVV10", "starting_structure": "a calculated one from the Materials Project"}, "values": {"host_band_gap_eV": 1.16, "stable_charges": [1, 0], "transition_levels": [{"charges": "+1/0", "above_valence_band_eV": 0.92, "below_conduction_band_eV": 0.24}]}, "ground_state": {"method": "r²SCAN+rVV10", "program": "our DFT code", "energy_above_hull_meV_per_atom": 0, "magnetic_order": "none"}, "notes_on_the_results": {"notes": ["VASP then ran DD-RSH-CAM on four of the defect's structures and on the perfect cell, with the atoms held. Those are the states that were stable in r²SCAN or might become so, with any other spin that lay lowest in PBEsol but that neither of the two could hold, and the hybrid hasn't tested any other charge. The valence-band top is the perfect cell's highest level, moved by r²SCAN's step from its k-point to the true top, and the gap of 1.2 eV is DD-RSH-CAM's by our DFT code. These values leave out spin–orbit coupling, which narrows the ground state's gap by 0.22 eV. DD-RSH-CAM's share of exact exchange falls from 100% at short range to 11% at long range, which is the inverse of the crystal's electronic permittivity, and is half way between at 0.4 Å.", "As the Fermi level rises through the gap, the defect's charge goes from +1 to 0. (+1/0) lies 0.92 eV above the valence-band top and 0.24 eV below the conduction-band bottom. No negative state was found to be stable in the gap (though the crossing (0/−1) lies only 0.36 eV inside the conduction band).", "Counting from the valence-band top, the study from r²SCAN+rVV10's energies, in HSE06's gap of 1.0 eV, has (+1/0) at 0.82 eV. That puts (+1/0) 0.22 eV below HSE06's conduction-band bottom.", "At a charge of +1, it has 6 Te at 2.89 to 2.98 Å, where Sc had 6 Te at 2.91 to 3.01 Å. At a charge of 0, with one unpaired electron and 73% of the atoms' spin on one Zr, it has 6 Te at 2.92 to 3.01 Å, where Sc had 6 Te at 2.91 to 3.01 Å.", "Where Zr has a partly filled d or f shell, its levels are less sure, since its structures and spins come from semilocal functionals, and a hybrid too can misplace such a shell. At a charge of −1 the extra electrons spread widely from each of the search's usual starting structures that settled in PBEsol, whose conduction band lies too low. So four distorted starting structures were relaxed again at a k-point where that band lies 0.35 eV higher. None gave a settled structure with those electrons localised in the gap. A DX centre isn't ruled out.", "The remaining notes are on the crystal's structure and ground state.", "The ground state's band edges weren't searched for again with spin–orbit coupling, so its gap with that may be too wide."]}, "run_times": {"this_property": ["Our DFT code, r²SCAN DFPT permittivity and Born charges with their ground state (28 atoms, 60 k-points, further k-points of its own for the field's response): 4.8 min on 16 vCPUs (AMD EPYC).", "Our DFT code, RPA@r²SCAN dielectric matrix at one q-point with its ground state (28 atoms, 2 k-points, 3,720 empty bands, 100 eV screening cutoff): 6.7 min on 16 vCPUs (AMD EPYC).", "Our DFT code, DD-RSH-CAM single point (28 atoms, 10 k-points): 5.1 min on 32 vCPUs (AMD EPYC).", "Our DFT code, DD-RSH-CAM's screened stand-in single point with band energies (28 atoms, 10 k-points, bands at 1 k-point): 4.8 min on 32 vCPUs (AMD EPYC).", "Our DFT code, r²SCAN single point, 2 runs (28 atoms): 23 s (12 k-points) and 91 s (60 k-points) on 4 vCPUs (Intel Xeon).", "Our DFT code, r²SCAN single point with band energies (28 atoms, 24 k-points, bands at 63 k-points): 4 s on one H100 GPU.", "Our DFT code, r²SCAN single point with band energies (28 atoms, 24 k-points, bands at 4 k-points): 67 s on 4 vCPUs (Intel Xeon Platinum 8375C).", "Our DFT code, HSE06 single point with band energies (28 atoms, 10 k-points, bands at 1 k-point): 4.8 min on 32 vCPUs (AMD EPYC).", "Our DFT code, r²SCAN single point with band energies (28 atoms, 24 k-points, bands at 4 k-points): 16 s on 16 vCPUs (AMD EPYC).", "Our DFT code, r²SCAN DFPT Γ-point phonons, permittivity and Born charges with their ground state (28 atoms, 60 k-points, further k-points of its own for the field's response): 9.6 min on 16 vCPUs (AMD EPYC).", "pydefect, finite-size charge corrections, 19 runs: 2 to 4 s each on 4 vCPUs, summing to 51 s.", "Its runs, timed or not, include those on the perfect crystal, and the semilocal search for the defect's structures."]}}